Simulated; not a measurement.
{"formula": "InAs", "space_group": "F-43m", "property": "the gap and the moments in a hybrid functional", "method": {"name": "a hybrid functional, starting from the crystal as relaxed in r²SCAN+rVV10", "program": "dft", "settings": {"hybrid": "PBE0"}, "run_in": "PBE0", "as_run": ["The DFT code calculated the crystal as relaxed in r²SCAN+rVV10, with no atom moved, in PBE0, which has 25% exact exchange at every range, with the rest of exchange and correlation from PBE."], "in_general": "Bands and any moments are made self-consistent in the hybrid from the ground state's magnetic order, with atoms held and without spin–orbit coupling. The less a crystal screens, the more exact exchange it needs. In our tests against 125 nonmagnetic solids' measured gaps, HSE06 was mostly nearer where PBE0 gave under 5 eV, which averaged 0.5 too wide. PBE0 was nearer above. Beyond 6.5 eV both fell short. The DFT code gives the levels and the moments, and our own scripts find the band edges among them."}, "notes": ["The DFT code calculated the crystal as relaxed in r²SCAN+rVV10, with no atom moved, in PBE0, which has 25% exact exchange at every range, with the rest of exchange and correlation from PBE."], "structure": {"cell": {"a": 6.083}, "sites": [["In", "4a", 0, 0, 0], ["As", "4c", 0.25, 0.25, 0.25]], "relaxed_in": "r²SCAN+rVV10", "starting_structure": "a measured one from the Crystallography Open Database"}, "values": {"band_gap_by_PBE0_in_eV": 0.95}, "notes_on_the_results": {"notes": ["Band gap (PBE0): 0.95 eV, direct, at Γ. r²SCAN+rVV10's own gap is 0.13 eV, and direct."]}, "run_times": {"this_calculation": ["PBE0 single point (2 atoms, 7×7×7 k-mesh): 7 s on 16 vCPUs (Intel Xeon).", "PBE0 single point with band energies, 2 runs (2 atoms, 7×7×7 k-mesh): 11 s (bands at 2 k-points) and 12 s (bands at 1 k-point) on 16 vCPUs (Intel Xeon).", "Together these used 8.0 vCPU-minutes."]}}